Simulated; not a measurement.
{"formula": "NaBr", "space_group": "Fm-3m", "property": "sound speeds, the Debye temperature, and rough estimates of the thermal conductivity", "method": {"name": "Christoffel's equation for sound, starting from the crystal as relaxed in optB88-vdW", "program": "VASP 6.6.1", "run_in": "optB88-vdW", "by_quantity": ["Debye temperature, longitudinal speed of sound, transverse speed of sound: optB88-vdW, from the elastic constants"], "in_general": "The elastic constants, from strained cells in the ground state's own method, give the speeds and the Debye temperature. Cahill's model gives the conductivity of a glass, and Slack's formula a rough one for the crystal, with no scattering calculated and the anharmonicity guessed from Poisson's ratio. In our test on 51 measured crystals, with r²SCAN's elastic constants, Slack's was typically off by a factor of 2.6, either way. The ground state's own program gives the stresses. Our own scripts fit the elastic constants to them, and apply the published formulas."}, "values": {"longitudinal_sound_speed_of_a_polycrystal_in_km/s": 3.53, "shear_sound_speed_of_a_polycrystal_in_km/s": 2.04, "Debye_mean_of_the_sound_speeds_in_km/s": 2.24, "highest_sound_speed_in_any_direction_in_km/s": 3.88, "lowest_sound_speed_in_any_direction_in_km/s": 1.79, "acoustic_impedance_of_a_polycrystal_in_MRayl": 11.5, "Debye_temperature_from_the_elastic_constants_in_K": 224, "least_lattice_thermal_conductivity_at_300_K_by_Cahill's_model_in_W/(m_K)": 0.46, "lattice_thermal_conductivity_at_300_K_by_Slack's_formula_in_W/(m_K)": 5.1}, "structure": {"cell": {"a": 5.945}, "sites": [["Na", "4a", 0, 0, 0], ["Br", "4b", 0.5, 0.5, 0.5]], "relaxed_in": "optB88-vdW", "starting_structure": "a measured one from the Crystallography Open Database"}, "notes_on_the_results": {"notes": ["Sound, from the elastic constants by VASP's optB88-vdW: in a polycrystal 3.53 km/s lengthwise and 2.04 in shear, from a bulk modulus of 22.6 GPa, a shear modulus of 13.5 GPa and a density of 3.25 g/cm³. Its acoustic impedance is 11.5 MRayl.", "The three waves' speeds in km/s are 3.88, 1.79 and 1.79 along a. Over all directions they range from 1.79 to 3.88.", "Debye temperature: 224 K, from a mean speed of 2.24 km/s, which is over the single crystal's directions and weights the slowest waves most.", "Cahill's model gives 0.46 W/(m K) at 300 K for the conductivity that its lattice would have as a glass, which is roughly the least that it could have.", "Slack's formula gives 5.1 W/(m K) at 300 K, for 2 atoms in the primitive cell and a Grüneisen parameter of 1.51, which is only guessed from Poisson's ratio, 0.25. No scattering of phonons was calculated."]}, "run_times": {"this_calculation": ["The learned potential PET-OMat, finite-difference Hessian to precondition DFT's relaxation, 2 runs (2 atoms): 1 s each on 4 vCPUs (AMD EPYC).", "VASP, optB88-vdW relaxation in a fixed cell for the elastic constants, 2 runs (2 atoms, 7×7×7 k-mesh, 1 step): 13 to 16 s each on 16 vCPUs (AMD EPYC).", "Together these used 7.9 vCPU-minutes."]}}